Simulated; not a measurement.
{"formula": "C11H9ClN4OS2", "space_group": "P-1", "property": "effective masses", "method": {"name": "r²SCAN+rVV10 without spin–orbit coupling or phonons, as the bare bands' conductivity masses, averaged over each edge's carriers at 300 K", "program": "The DFT code and BoltzTraP2 26.3.1", "known_error": "We have no test on crystals of molecules or on bands as narrow as its electrons', whose masses depend strongly on the functional, and whose real carriers often hop as small polarons."}, "notes": ["A carrier's mass is the harmonic mean over directions.", "The distance to the next band is the least at one k-point, among the states within 0.1 eV of the edge.", "Values are capped at 50 mₑ. A heavier mass is only rough, and the interpolation's noise can make it far too light.", "Coordinates of k are in the reciprocal axes of the conventional cell.", "The remaining notes are on the crystal's structure and ground state.", "In a crystal of molecules, the gap in r²SCAN+rVV10 was typically 35 to 45% narrower than by G₀W₀ in our tests."], "values": {"electron_mass_mₑ": 11, "electron_masses_by_direction_mₑ": {"along c": 3.9, "at 24° from b": "over 50", "at 12° from the normal to the bc plane": "over 50"}, "electron_density_of_states_mass_mₑ": 11, "effective_density_of_conduction_states_at_300_K_per_cm3": 9.7e+20, "conduction_bottom_at": "Γ", "distance_to_the_next_conduction_band_eV": 0.05, "hole_mass_mₑ": 2.8, "hole_masses_by_direction_mₑ": {"along c": 1.2, "at 2° from a": 4.4, "normal to the ac plane": "over 50"}, "hole_density_of_states_mass_mₑ": 4.4, "effective_density_of_valence_states_at_300_K_per_cm3": 2.3e+20, "valence_top_at": "zone-boundary point k = (0.5, 0, 0)", "distance_to_the_next_valence_band_eV": 0.18}, "structure": {"cell": {"a": 7.341, "b": 8.59, "c": 11.189, "alpha": 69.69, "beta": 87, "gamma": 75.88}, "sites": [["C", "2i", 0.1173, 0.3633, 0.38], ["C", "2i", 0.1299, 0.8079, 0.4886], ["C", "2i", 0.2042, 0.0793, 0.8051], ["C", "2i", 0.2016, 0.9377, 0.9136], ["C", "2i", 0.2478, 0.2228, 0.8154], ["C", "2i", 0.2414, 0.9407, 0.0321], ["C", "2i", 0.2894, 0.2232, 0.9347], ["C", "2i", 0.2862, 0.0833, 0.0459], ["C", "2i", 0.2876, 0.8887, 0.4952], ["C", "2i", 0.3358, 0.0806, 0.1707], ["C", "2i", 0.381, 0.4809, 0.3702], ["H", "2i", 0.008, 0.9046, 0.436], ["H", "2i", 0.1766, 0.0787, 0.7114], ["H", "2i", 0.1689, 0.8254, 0.905], ["H", "2i", 0.1708, 0.7164, 0.439], ["H", "2i", 0.2504, 0.3325, 0.7307], ["H", "2i", 0.2405, 0.8318, 0.1177], ["H", "2i", 0.4192, 0.1676, 0.1754], ["H", "2i", 0.4604, 0.0325, 0.3858], ["H", "2i", 0.4964, 0.543, 0.3482], ["O", "2i", 0.3501, 0.8806, 0.5984], ["N", "2i", 0.1871, 0.3355, 0.4931], ["N", "2i", 0.2857, 0.9751, 0.2722], ["N", "2i", 0.3379, 0.4041, 0.4864], ["N", "2i", 0.3534, 0.9738, 0.3836], ["S", "2i", 0.0739, 0.7028, 0.6516], ["S", "2i", 0.237, 0.477, 0.2552], ["Cl", "2i", 0.3479, 0.404, 0.9439]], "relaxed_in": "r²SCAN+rVV10", "starting_structure": "a measured one from the Crystallography Open Database"}, "ground_state": {"method": "r²SCAN+rVV10", "program": "dft", "energy_above_hull_meV_per_atom": 331, "magnetic_order": "none"}, "notes_on_the_results": {"notes": ["Electrons, whose edge lies at Γ: 3.85 mₑ along c, 73 at 24° from b and 140 at 12° from the normal to the bc plane, with a harmonic mean of 10.7. Their density-of-states mass, with all bands and valleys, is 11.4 mₑ. At the edge's own wavevector, the next band lies 0.09 eV higher. Among the states within 0.1 eV of the edge, that vertical distance falls to about 0.05 eV.", "Holes, whose edge lies at the zone-boundary point k = (0.5, 0, 0): 1.17 mₑ along c, 4.41 at 2° from a and 120 normal to the ac plane, with a harmonic mean of 2.75. Their density-of-states mass, with all bands and valleys, is 4.43 mₑ. At the edge's own wavevector, the next band lies 0.50 eV lower. Among the states within 0.1 eV of the edge, that vertical distance falls to about 0.18 eV.", "The remaining notes are on the crystal's structure and ground state.", "Its volume ends 6% smaller than in the measured structure from which it began. The calculation leaves out thermal and zero-point expansion."]}, "run_times": {"this_property": ["r²SCAN+rVV10 single point with band energies, 6 runs (56 atoms, 18 k-points): from 10 s (bands at 1 k-point) to 1.7 min (bands at 320 k-points) on 16 vCPUs, summing to 5.2 min.", "BoltzTraP2, band interpolation and Boltzmann transport (56 atoms, 6 bands, 481 irreducible k-points): 5 s on 4 vCPUs (AMD EPYC).", "Together these used 84 vCPU-minutes."]}}